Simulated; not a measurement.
{"series": "on α-cristobalite SiO₂(101) with 4.9 single silanols per nm²: first AlEt₃ monomer binds at O–H and loses Et as C₂H₆; and in this step the radical R takes a hydrogen from the grafted group's Et", "what_changes": "the radical R", "about": "These values are gathered from the members' own records, and the series may have further members that aren't given here. A pair of members is compared in the methods that have both. The methods disagree on it if two put it in opposite orders, each by more than any stated margin, and it's otherwise too close to tell if one is within that margin. Signs are counted likewise. A percentage is null where the mean size is within the margin. Agreement between methods doesn't show that they're right.", "quantities": [{"quantity": "the barrier from the lowest earlier minimum on the surface to the saddle, in eV", "methods_and_checks": ["Plane-wave PAW DFT on slabs in VASP 6.6.1, with no zero-point terms. A learned potential proposed the structures, r²SCAN+rVV10 converged them, and any other method is a single point on those. This sort of step hasn't been checked against measurements. Where 17 of our saddles' energies from the gas were set against experiments, mostly for small molecules on silicon and metals, r²SCAN+rVV10 was off by 0.38 eV on average (70% of their mean size), and too low in 16. On the same structures the error was 0.30 eV (55%) in rev-vdW-DF2, 0.28 eV (51%) in RPBE. These checks, and any counts of repeated searches, are from calculations in our DFT code, another code. On our DFT code's structures for 81 cases, VASP's barriers and energies differed from that code's by a mean 0.016 eV in r²SCAN+rVV10 (1.4% of their mean size), by 0.009 eV or less in HSE06-D3(BJ) and RPBE (under 1%), and by 0.031 eV in rev-vdW-DF2 (3%). In the 38 quickest of 64 cases that were repeated whole, r²SCAN+rVV10's values differed by a median 0.013 eV (1%). But three of those searches ended with another path or site, and had values up to fourfold, or 1.5 eV, apart. RPBE has no dispersion term, so can put a state that dispersion binds, as it does a large adsorbed molecule, far too high. The methods' agreement is therefore also counted without it."], "members": [{"member": "H", "note": "Its radical was aimed by rule, with no wider search.", "r²SCAN+rVV10": 0.07, "HSE06-D3(BJ)": 0.15, "rev-vdW-DF2": -0.01, "RPBE": 0.03}, {"member": "NH₂", "note": "Its own record lists a doubt. Its radical was aimed by rule, with no wider search. It takes a hydrogen bond from an OH at the path's start and at its top saddle.", "r²SCAN+rVV10": 0.22, "HSE06-D3(BJ)": 0.33, "rev-vdW-DF2": 0.04, "RPBE": 0.16}, {"member": "O", "note": "A path with no barrier was found."}, {"member": "OH", "note": "A path with no barrier was found."}], "agreement": {"margin": 0.03, "all methods but RPBE": {"on_each_member's_sign": {"agree": 1, "disagree": 0, "too_close_to_tell": 1}, "on_each_pair's_order": {"agree": 1, "disagree": 0}}, "all methods": {"on_each_member's_sign": {"agree": 1, "disagree": 0, "too_close_to_tell": 1}, "on_each_pair's_order": {"agree": 1, "disagree": 0}}, "HSE06-D3(BJ) against r²SCAN+rVV10": {"on_each_member's_sign": {"agree": 2, "disagree": 0}, "on_each_pair's_order": {"agree": 1, "disagree": 0}, "mean_difference": 0.095, "mean_absolute_difference_as_percent_of_the_mean_size": 65.5, "mean_absolute_difference_in_changes_between_members_as_percent_of_their_mean_size": 20.0}, "rev-vdW-DF2 against r²SCAN+rVV10": {"on_each_member's_sign": {"agree": 1, "disagree": 0, "too_close_to_tell": 1}, "on_each_pair's_order": {"agree": 1, "disagree": 0}, "mean_difference": -0.13, "mean_absolute_difference_as_percent_of_the_mean_size": 89.7, "mean_absolute_difference_in_changes_between_members_as_percent_of_their_mean_size": 66.7}, "RPBE against r²SCAN+rVV10": {"on_each_member's_sign": {"agree": 1, "disagree": 0, "too_close_to_tell": 1}, "on_each_pair's_order": {"agree": 1, "disagree": 0}, "mean_difference": -0.05, "mean_absolute_difference_as_percent_of_the_mean_size": 34.5, "mean_absolute_difference_in_changes_between_members_as_percent_of_their_mean_size": 13.3}}}, {"quantity": "the largest rise on the whole way from the reactants to the products, any desorption included, in eV", "methods_and_checks": ["Plane-wave PAW DFT on slabs in VASP 6.6.1, with no zero-point terms. A learned potential proposed the structures, r²SCAN+rVV10 converged them, and any other method is a single point on those. This sort of step hasn't been checked against measurements. Where 17 of our saddles' energies from the gas were set against experiments, mostly for small molecules on silicon and metals, r²SCAN+rVV10 was off by 0.38 eV on average (70% of their mean size), and too low in 16. On the same structures the error was 0.30 eV (55%) in rev-vdW-DF2, 0.28 eV (51%) in RPBE. These checks, and any counts of repeated searches, are from calculations in our DFT code, another code. On our DFT code's structures for 81 cases, VASP's barriers and energies differed from that code's by a mean 0.016 eV in r²SCAN+rVV10 (1.4% of their mean size), by 0.009 eV or less in HSE06-D3(BJ) and RPBE (under 1%), and by 0.031 eV in rev-vdW-DF2 (3%). In the 38 quickest of 64 cases that were repeated whole, r²SCAN+rVV10's values differed by a median 0.013 eV (1%). But three of those searches ended with another path or site, and had values up to fourfold, or 1.5 eV, apart. RPBE has no dispersion term, so can put a state that dispersion binds, as it does a large adsorbed molecule, far too high. The methods' agreement is therefore also counted without it."], "members": [{"member": "H", "note": "Its radical was aimed by rule, with no wider search.", "r²SCAN+rVV10": 0.07, "HSE06-D3(BJ)": 0.2, "rev-vdW-DF2": 0.05, "RPBE": 0.11}, {"member": "NH₂", "note": "Its own record lists a doubt. Its radical was aimed by rule, with no wider search. It takes a hydrogen bond from an OH at the path's start and at its top saddle.", "r²SCAN+rVV10": 0.75, "HSE06-D3(BJ)": 0.74, "rev-vdW-DF2": 0.76, "RPBE": 0.46}, {"member": "O", "note": "Its value was withheld."}, {"member": "OH", "note": "No saddle was found. Its radical was aimed by rule, with no wider search.", "r²SCAN+rVV10": 0.48, "HSE06-D3(BJ)": 0.44, "rev-vdW-DF2": 0.47, "RPBE": 0.23}], "agreement": {"margin": 0.03, "all methods but RPBE": {"on_each_member's_sign": {"agree": 3, "disagree": 0}, "on_each_pair's_order": {"agree": 3, "disagree": 0}}, "all methods": {"on_each_member's_sign": {"agree": 3, "disagree": 0}, "on_each_pair's_order": {"agree": 3, "disagree": 0}}, "HSE06-D3(BJ) against r²SCAN+rVV10": {"on_each_member's_sign": {"agree": 3, "disagree": 0}, "on_each_pair's_order": {"agree": 3, "disagree": 0}, "mean_difference": 0.0267, "mean_absolute_difference_as_percent_of_the_mean_size": 13.8, "mean_absolute_difference_in_changes_between_members_as_percent_of_their_mean_size": 25.0}, "rev-vdW-DF2 against r²SCAN+rVV10": {"on_each_member's_sign": {"agree": 3, "disagree": 0}, "on_each_pair's_order": {"agree": 3, "disagree": 0}, "mean_difference": -0.00667, "mean_absolute_difference_as_percent_of_the_mean_size": 3.1, "mean_absolute_difference_in_changes_between_members_as_percent_of_their_mean_size": 4.4}, "RPBE against r²SCAN+rVV10": {"on_each_member's_sign": {"agree": 3, "disagree": 0}, "on_each_pair's_order": {"agree": 3, "disagree": 0}, "mean_difference": -0.167, "mean_absolute_difference_as_percent_of_the_mean_size": 44.6, "mean_absolute_difference_in_changes_between_members_as_percent_of_their_mean_size": 48.5}}}, {"quantity": "the saddle's energy from the gas, in eV", "methods_and_checks": ["Plane-wave PAW DFT on slabs in VASP 6.6.1, with no zero-point terms. A learned potential proposed the structures, r²SCAN+rVV10 converged them, and any other method is a single point on those. This sort of step hasn't been checked against measurements. Where 17 of our saddles' energies from the gas were set against experiments, mostly for small molecules on silicon and metals, r²SCAN+rVV10 was off by 0.38 eV on average (70% of their mean size), and too low in 16. On the same structures the error was 0.30 eV (55%) in rev-vdW-DF2, 0.28 eV (51%) in RPBE. These checks, and any counts of repeated searches, are from calculations in our DFT code, another code. On our DFT code's structures for 81 cases, VASP's barriers and energies differed from that code's by a mean 0.016 eV in r²SCAN+rVV10 (1.4% of their mean size), by 0.009 eV or less in HSE06-D3(BJ) and RPBE (under 1%), and by 0.031 eV in rev-vdW-DF2 (3%). In the 38 quickest of 64 cases that were repeated whole, r²SCAN+rVV10's values differed by a median 0.013 eV (1%). But three of those searches ended with another path or site, and had values up to fourfold, or 1.5 eV, apart. RPBE has no dispersion term, so can put a state that dispersion binds, as it does a large adsorbed molecule, far too high. The methods' agreement is therefore also counted without it."], "members": [{"member": "H", "note": "Its radical was aimed by rule, with no wider search.", "r²SCAN+rVV10": 0.03, "HSE06-D3(BJ)": 0.2, "rev-vdW-DF2": -0.04, "RPBE": 0.11}, {"member": "NH₂", "note": "Its own record lists a doubt. Its radical was aimed by rule, with no wider search. It takes a hydrogen bond from an OH at the path's start and at its top saddle.", "r²SCAN+rVV10": -0.37, "HSE06-D3(BJ)": -0.25, "rev-vdW-DF2": -0.53, "RPBE": -0.16}, {"member": "O", "note": "A path with no barrier was found."}, {"member": "OH", "note": "A path with no barrier was found."}], "agreement": {"margin": 0.03, "all methods but RPBE": {"on_each_member's_sign": {"agree": 1, "disagree": 1}, "on_each_pair's_order": {"agree": 1, "disagree": 0}}, "all methods": {"on_each_member's_sign": {"agree": 1, "disagree": 1}, "on_each_pair's_order": {"agree": 1, "disagree": 0}}, "HSE06-D3(BJ) against r²SCAN+rVV10": {"on_each_member's_sign": {"agree": 1, "disagree": 0, "too_close_to_tell": 1}, "on_each_pair's_order": {"agree": 1, "disagree": 0}, "mean_difference": 0.145, "mean_absolute_difference_as_percent_of_the_mean_size": 72.5, "mean_absolute_difference_in_changes_between_members_as_percent_of_their_mean_size": 12.5}, "rev-vdW-DF2 against r²SCAN+rVV10": {"on_each_member's_sign": {"agree": 1, "disagree": 0, "too_close_to_tell": 1}, "on_each_pair's_order": {"agree": 1, "disagree": 0}, "mean_difference": -0.115, "mean_absolute_difference_as_percent_of_the_mean_size": 57.5, "mean_absolute_difference_in_changes_between_members_as_percent_of_their_mean_size": 22.5}, "RPBE against r²SCAN+rVV10": {"on_each_member's_sign": {"agree": 1, "disagree": 0, "too_close_to_tell": 1}, "on_each_pair's_order": {"agree": 1, "disagree": 0}, "mean_difference": 0.145, "mean_absolute_difference_as_percent_of_the_mean_size": 72.5, "mean_absolute_difference_in_changes_between_members_as_percent_of_their_mean_size": 32.5}}}, {"quantity": "the adsorption energy, in eV", "methods_and_checks": ["Plane-wave PAW DFT on slabs in VASP 6.6.1, with no zero-point terms. A learned potential proposed the structures, r²SCAN+rVV10 converged them, and any other method is a single point on those. This sort of step hasn't been checked against measurements. Where 17 of our saddles' energies from the gas were set against experiments, mostly for small molecules on silicon and metals, r²SCAN+rVV10 was off by 0.38 eV on average (70% of their mean size), and too low in 16. On the same structures the error was 0.30 eV (55%) in rev-vdW-DF2, 0.28 eV (51%) in RPBE. These checks, and any counts of repeated searches, are from calculations in our DFT code, another code. On our DFT code's structures for 81 cases, VASP's barriers and energies differed from that code's by a mean 0.016 eV in r²SCAN+rVV10 (1.4% of their mean size), by 0.009 eV or less in HSE06-D3(BJ) and RPBE (under 1%), and by 0.031 eV in rev-vdW-DF2 (3%). In the 38 quickest of 64 cases that were repeated whole, r²SCAN+rVV10's values differed by a median 0.013 eV (1%). But three of those searches ended with another path or site, and had values up to fourfold, or 1.5 eV, apart. RPBE has no dispersion term, so can put a state that dispersion binds, as it does a large adsorbed molecule, far too high. The methods' agreement is therefore also counted without it."], "members": [{"member": "H", "note": "Its radical was aimed by rule, with no wider search.", "r²SCAN+rVV10": -0.03, "HSE06-D3(BJ)": 0.04, "rev-vdW-DF2": -0.03, "RPBE": 0.09}, {"member": "NH₂", "note": "Its own record lists a doubt. Its radical was aimed by rule, with no wider search. It takes a hydrogen bond from an OH at the path's start and at its top saddle.", "r²SCAN+rVV10": -0.59, "HSE06-D3(BJ)": -0.58, "rev-vdW-DF2": -0.57, "RPBE": -0.32}], "agreement": {"margin": 0.03, "all methods but RPBE": {"on_each_member's_sign": {"agree": 1, "disagree": 0, "too_close_to_tell": 1}, "on_each_pair's_order": {"agree": 1, "disagree": 0}}, "all methods": {"on_each_member's_sign": {"agree": 1, "disagree": 0, "too_close_to_tell": 1}, "on_each_pair's_order": {"agree": 1, "disagree": 0}}, "HSE06-D3(BJ) against r²SCAN+rVV10": {"on_each_member's_sign": {"agree": 1, "disagree": 0, "too_close_to_tell": 1}, "on_each_pair's_order": {"agree": 1, "disagree": 0}, "mean_difference": 0.04, "mean_absolute_difference_as_percent_of_the_mean_size": 12.9, "mean_absolute_difference_in_changes_between_members_as_percent_of_their_mean_size": 10.7}, "rev-vdW-DF2 against r²SCAN+rVV10": {"on_each_member's_sign": {"agree": 1, "disagree": 0, "too_close_to_tell": 1}, "on_each_pair's_order": {"agree": 1, "disagree": 0}, "mean_difference": 0.01, "mean_absolute_difference_as_percent_of_the_mean_size": 3.2, "mean_absolute_difference_in_changes_between_members_as_percent_of_their_mean_size": 3.6}, "RPBE against r²SCAN+rVV10": {"on_each_member's_sign": {"agree": 1, "disagree": 0, "too_close_to_tell": 1}, "on_each_pair's_order": {"agree": 1, "disagree": 0}, "mean_difference": 0.195, "mean_absolute_difference_as_percent_of_the_mean_size": 62.9, "mean_absolute_difference_in_changes_between_members_as_percent_of_their_mean_size": 26.8}}}, {"quantity": "the reaction energy, in eV", "methods_and_checks": ["Plane-wave PAW DFT on slabs in VASP 6.6.1, with no zero-point terms. A learned potential proposed the structures, r²SCAN+rVV10 converged them, and any other method is a single point on those. This sort of step hasn't been checked against measurements. Where 17 of our saddles' energies from the gas were set against experiments, mostly for small molecules on silicon and metals, r²SCAN+rVV10 was off by 0.38 eV on average (70% of their mean size), and too low in 16. On the same structures the error was 0.30 eV (55%) in rev-vdW-DF2, 0.28 eV (51%) in RPBE. These checks, and any counts of repeated searches, are from calculations in our DFT code, another code. On our DFT code's structures for 81 cases, VASP's barriers and energies differed from that code's by a mean 0.016 eV in r²SCAN+rVV10 (1.4% of their mean size), by 0.009 eV or less in HSE06-D3(BJ) and RPBE (under 1%), and by 0.031 eV in rev-vdW-DF2 (3%). In the 38 quickest of 64 cases that were repeated whole, r²SCAN+rVV10's values differed by a median 0.013 eV (1%). But three of those searches ended with another path or site, and had values up to fourfold, or 1.5 eV, apart. RPBE has no dispersion term, so can put a state that dispersion binds, as it does a large adsorbed molecule, far too high. The methods' agreement is therefore also counted without it."], "members": [{"member": "H", "note": "Its radical was aimed by rule, with no wider search.", "r²SCAN+rVV10": -0.41, "HSE06-D3(BJ)": -0.21, "rev-vdW-DF2": -0.44, "RPBE": -0.38}, {"member": "NH₂", "note": "Its own record lists a doubt. Its radical was aimed by rule, with no wider search. It takes a hydrogen bond from an OH at the path's start and at its top saddle.", "r²SCAN+rVV10": -0.56, "HSE06-D3(BJ)": -0.53, "rev-vdW-DF2": -0.6, "RPBE": -0.54}, {"member": "O", "note": "Its own record lists a doubt. Its radical was aimed by rule, with no wider search.", "r²SCAN+rVV10": -0.44, "HSE06-D3(BJ)": -0.25, "rev-vdW-DF2": -0.43, "RPBE": -0.36}, {"member": "OH", "note": "Its radical was aimed by rule, with no wider search.", "r²SCAN+rVV10": -1.01, "HSE06-D3(BJ)": -0.95, "rev-vdW-DF2": -1.1, "RPBE": -1.01}], "agreement": {"margin": 0.03, "all methods but RPBE": {"on_each_member's_sign": {"agree": 4, "disagree": 0}, "on_each_pair's_order": {"agree": 5, "disagree": 0, "too_close_to_tell": 1}}, "all methods": {"on_each_member's_sign": {"agree": 4, "disagree": 0}, "on_each_pair's_order": {"agree": 5, "disagree": 0, "too_close_to_tell": 1}}, "HSE06-D3(BJ) against r²SCAN+rVV10": {"on_each_member's_sign": {"agree": 4, "disagree": 0}, "on_each_pair's_order": {"agree": 5, "disagree": 0, "too_close_to_tell": 1}, "mean_difference": 0.12, "mean_absolute_difference_as_percent_of_the_mean_size": 19.8, "mean_absolute_difference_in_changes_between_members_as_percent_of_their_mean_size": 33.3}, "rev-vdW-DF2 against r²SCAN+rVV10": {"on_each_member's_sign": {"agree": 4, "disagree": 0}, "on_each_pair's_order": {"agree": 5, "disagree": 0, "too_close_to_tell": 1}, "mean_difference": -0.0375, "mean_absolute_difference_as_percent_of_the_mean_size": 7.0, "mean_absolute_difference_in_changes_between_members_as_percent_of_their_mean_size": 16.1}, "RPBE against r²SCAN+rVV10": {"on_each_member's_sign": {"agree": 4, "disagree": 0}, "on_each_pair's_order": {"agree": 5, "disagree": 0, "too_close_to_tell": 1}, "mean_difference": 0.0325, "mean_absolute_difference_as_percent_of_the_mean_size": 5.4, "mean_absolute_difference_in_changes_between_members_as_percent_of_their_mean_size": 13.0}}}]}